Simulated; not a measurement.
{"formula": "ZrTi4Ni", "space_group": "P4/mmm", "property": "plasma frequency and Fermi velocity", "method": {"name": "r²SCAN", "program": "The DFT code and BoltzTraP2 26.3.1", "known_error": "In our tests on 28 metals, its plasma frequencies missed the measured ones by 13% in the median and were mostly too high, most of all in the magnets Fe and FeSn, at 1.7 and 2.6 times the measured."}, "notes": ["BoltzTraP2 interpolated the bands from 198 irreducible k-points. The sums over the Fermi surface are at 300 K, without spin–orbit coupling. The plasma frequency is Drude's, unscreened. All electrons are taken to have one mean free path λ, which isn't calculated. Correlations that make electrons heavier are left out."], "values": {"plasma_frequency_eV": 3.53, "rms_fermi_velocity_1e5_m_per_s": 2.88, "resistivity_times_mean_free_path_1e-16_ohm_m2": 12.0, "lowest_plasma_frequency_eV": 3.12, "highest_plasma_frequency_eV": 3.71, "resistivity_times_mean_free_path_along_best_axis_1e-16_ohm_m2": 10.6, "resistivity_times_mean_free_path_along_worst_axis_1e-16_ohm_m2": 16.3}, "structure": {"cell": {"a": 2.975, "c": 11.443}, "sites": [["Zr", "1a", 0, 0, 0], ["Ti", "2g", 0, 0, 0.3658], ["Ti", "2h", 0.5, 0.5, 0.2032], ["Ni", "1d", 0.5, 0.5, 0.5]], "relaxed_in": "r²SCAN", "starting_structure": "a calculated one from the Alexandria database"}, "ground_state": {"method": "r²SCAN", "program": "dft", "energy_above_hull_meV_per_atom": 63, "magnetic_order": "none"}, "notes_on_the_results": {"notes": ["The plasma frequency is 3.71 eV in the ab plane and 3.12 along c, with a root mean square of 3.53. On their own k-mesh, these sums have 0.97 states per eV and atom at the Fermi level.", "The resistivity times λ is 10.6 × 10⁻¹⁶ Ω m² in the ab plane and 16.3 along c, with a harmonic mean of 12.0."]}, "run_times": {"this_property": ["r²SCAN single point with band energies, 3 runs (6 atoms, 484 k-points): from 13 s (bands at 84 k-points) to 20 s (bands at 320 k-points) on 4 vCPUs (AMD EPYC), summing to 48 s.", "BoltzTraP2, band interpolation and Boltzmann transport, 2 runs (6 atoms): 5 s (7 bands, 84 irreducible k-points) and 6 s (8 bands, 198 irreducible k-points) on 4 vCPUs (AMD EPYC).", "Together these used 3.9 vCPU-minutes."]}}